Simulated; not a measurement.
{"material": "amorphous ZnSnO₃", "defect": "interstitial C", "method": "These results are calculated by density functional theory, in the hybrid HSE06 unless a key names another functional. The film is modelled by 6 periodic cells, with no surface, which were chosen from 8 for a low energy and a wide gap. First the learned potential PET-MAD-S 1.6 quenched them from the melt at about 60 K/ps, with springs to keep hot anions from pairing. r²SCAN then aged each by keeping whichever of over 100 local disturbances lowered it, and r²SCAN+rVV10 relaxed it to zero stress. Plain r²SCAN then relaxed its atoms once more. Each site is a random hollow of a cell. The film only relaxes about the defect, and isn't melted or annealed with it, so an impurity that was there during growth may be bonded otherwise. The search can move the defect by a bond or more, and to another place at each charge. Our plane-wave PAW DFT code relaxed each charge at fixed volume and spin, first in r²SCAN (500 eV) from distorted starts and from the neighbouring charges' structures, and then in HSE06 (450 eV) from the best of those, at the k-point (¼, ¼, ¼), with Γ too for the band edges. Spin–orbit coupling and zero-point motion are left out. Charged cells have Kumagai and Oba's correction, and vertical levels that of Gake et al., both in our own code, with the film's dielectric constants from perturbation theory in r²SCAN, at Γ in one to three of its cells. A carrier that is trapped away from the defect gets a point charge of its own, even in a neutral cell. Where such a neutral has one pair and no spin, the defect's point charge is shifted by the dipole of the ions' moves. With a distant carrier the correction is rough, and can be off by more than the error stated below.", "known_error": "In our tests, mostly on vacancies, H and main-group guests in oxides and nitrides, a site's thermodynamic level in HSE06 moved by 0.05 eV in VASP at the same structures (root mean square), by 0.2 in a cell four times as large, and by 0.2 with 60% more starts, which moved a mean of six sites by 0.1. Most hardly moved, and a few by 1 eV or more. Those starts moved HSE06's vertical levels by 0.4 eV, and formation energies in both HSE06 and r²SCAN by 0.2, apart from two sites in Si₃N₄. Where we compared them, HSE06's gaps of such cells lay from about 1.5 eV under measured ones (SiO₂ and AlN) to about 1 over (Nb₂O₅), so whether a level near an edge is in a real film's gap isn't settled.", "check_against_measurements": "In HSE06, eleven vertical levels in amorphous oxides were 0.9 eV from measured absorption, photoemission and detrapping energies (root mean square), which misses our bar of 0.6, though an absorption also has the attraction that these leave out. The error in a change was 1.2 eV, against 2.1 for predicting none. HSE06's thermodynamic levels in two silicate glasses failed against redox potentials in melts: under 80% of pairs were in order, and changes were worse than predicting none. A melt compensates each charge and these cells don't, and the errors follow the defect's charge, by about 1 eV for each unit.", "definitions": "A level is the Fermi level at which two relaxed charges are equal in energy, whatever barrier lies between them. A vertical level keeps the atoms of its first charge, and has no attraction between electron and hole. Each method's edges are its own highest filled and lowest empty levels of the same cell with nothing added. They can be tail states, and they and the film's own traps can lie on the miscoordinated atoms that a fast quench leaves. U is the level at which a charge gains an electron less that at which it loses one. It is given only at sites where every carrier is on or beside the defect, and the spin on the C changes in both steps with no bond between anions made or broken, so its mean needn't be the difference of the mean levels. A carrier counts as spread if under about half of it lies in a sphere of 15 atoms' volume. So small a cell can't hold a shallow, hydrogen-like state. A state with no unpaired electron is spin-restricted. Some vertical levels' final states were also tried with two unpaired electrons, of parallel or opposed spins, and the lowest that is on or beside the defect counts. Each method has its own state of each charge, which is the lowest that it found before any correction, except that one with a spread carrier has to be 0.7 eV lower to count, and one with a carrier trapped elsewhere 0.5 eV. Charges that weren't tried can be lower, as the film itself can trap further carriers. A bond is any contact within 0.45 Å of the covalent radii's sum that no third atom bridges at over 80°. But two cations, or two anions, that have two N or O neighbours in common count as bonded only if they share a filled orbital near the gap. Formation energies have the Fermi level at the method's own valence edge, and exchange atoms with graphite. They leave out what the glass itself gained, where undoing the defect shows a gain. If the C held all the change, its formal valence would be the charge.", "charges_tried": ["+4", "+3", "+2", "+1", "0", "−1", "−2", "−3", "−4"], "sites": 6, "levels": [{"charges": "+4/+3", "above_valence_edge_in_hse06_ev": {"mean": 2.64, "standard_deviation": 0.29, "sites": 3}, "below_conduction_edge_in_hse06_ev": {"mean": -0.11, "standard_deviation": 0.37, "sites": 3}, "above_valence_edge_by_site_in_hse06_ev": [null, null, 2.44, null, 2.98, 2.52], "above_valence_edge_where_all_carriers_are_on_or_beside_the_defect_in_hse06_ev": {"mean": 2.52, "sites": 1}, "above_valence_edge_in_r2scan_ev": {"mean": 1.42, "standard_deviation": 0.1, "sites": 2}, "notes_on_hse06": ["At 3 of the 6 sites there is no value, as a carrier is spread over the cell at charge +3.", "At 2 of the 6 sites a carrier lies mainly on the film's atoms beyond the defect's first neighbours at charge +3, in a trap that the film has anyway or that the defect made.", "At 1 of the 6 sites it lies above the conduction edge, so charge +3 is at best metastable."]}, {"charges": "+3/+2", "above_valence_edge_in_hse06_ev": null, "below_conduction_edge_in_hse06_ev": null, "above_valence_edge_by_site_in_hse06_ev": [null, null, 1.88, null, null, 1.12], "above_valence_edge_where_all_carriers_are_on_or_beside_the_defect_in_hse06_ev": {"mean": 1.12, "sites": 1}, "above_valence_edge_in_r2scan_ev": {"mean": 0.64, "standard_deviation": 0.51, "sites": 2}, "notes_on_hse06": ["At 3 of the 6 sites there is no value, as a carrier is spread over the cell at charge +3.", "At 1 of the 6 sites a carrier lies mainly on the film's atoms beyond the defect's first neighbours at charge +3 and +2, in a trap that the film has anyway or that the defect made.", "At 1 of the 6 sites there is no value, as our model of point charges can't reliably place the carriers of charge +2."]}, {"charges": "+2/+1", "above_valence_edge_in_hse06_ev": {"mean": 2.69, "standard_deviation": 0.13, "sites": 2}, "below_conduction_edge_in_hse06_ev": {"mean": -0.11, "standard_deviation": 0.02, "sites": 2}, "above_valence_edge_by_site_in_hse06_ev": [null, null, 2.6, null, null, 2.79], "above_valence_edge_in_r2scan_ev": {"mean": 1.79, "standard_deviation": 0.06, "sites": 2}, "notes_on_hse06": ["At 4 of the 6 sites there is no value, as a carrier is spread over the cell at charge +1.", "At 2 of the 6 sites it lies above the conduction edge, so charge +1 is at best metastable.", "At 1 of the 6 sites a carrier lies mainly on the film's atoms beyond the defect's first neighbours at charge +2 and +1, in a trap that the film has anyway or that the defect made.", "At 1 of the 6 sites a carrier lies mainly on the film's atoms beyond the defect's first neighbours at charge +1, in a trap that the film has anyway or that the defect made."]}, {"charges": "+1/0", "above_valence_edge_in_hse06_ev": {"mean": 2.32, "standard_deviation": 0.21, "sites": 2}, "below_conduction_edge_in_hse06_ev": {"mean": 0.26, "standard_deviation": 0.1, "sites": 2}, "above_valence_edge_by_site_in_hse06_ev": [null, null, 2.17, null, null, 2.47], "above_valence_edge_in_r2scan_ev": {"mean": 1.36, "standard_deviation": 0.31, "sites": 2}, "notes_on_hse06": ["At 3 of the 6 sites there is no value, as a carrier is spread over the cell at charge +1.", "At 2 of the 6 sites a carrier lies mainly on the film's atoms beyond the defect's first neighbours at charge +1 and 0, in a trap that the film has anyway or that the defect made.", "At 1 of the 6 sites there is no value, as a carrier is spread over the cell at charge +1 and 0."]}, {"charges": "0/−1", "above_valence_edge_in_hse06_ev": null, "below_conduction_edge_in_hse06_ev": null, "above_valence_edge_by_site_in_hse06_ev": [2.63, null, null, 3.62, null, 3.62], "above_valence_edge_where_all_carriers_are_on_or_beside_the_defect_in_hse06_ev": {"mean": 2.63, "sites": 1}, "above_valence_edge_in_r2scan_ev": {"mean": 2.26, "standard_deviation": 0.57, "sites": 3}, "notes_on_hse06": ["At 3 of the 6 sites it lies above the conduction edge, so charge −1 is at best metastable.", "At 2 of the 6 sites a carrier lies mainly on the film's atoms beyond the defect's first neighbours at charge 0, in a trap that the film has anyway or that the defect made.", "At 1 of the 6 sites there is no value, as a carrier is spread over the cell at charge 0 and −1.", "At 1 of the 6 sites there is no value, as a carrier is spread over the cell at charge −1.", "At 1 of the 6 sites there is no value, as our model of point charges can't reliably place the carriers of charge 0 and −1."]}, {"charges": "−1/−2", "above_valence_edge_in_hse06_ev": null, "below_conduction_edge_in_hse06_ev": null, "above_valence_edge_by_site_in_hse06_ev": [2.99, null, null, 2.07, null, 3.08], "above_valence_edge_in_r2scan_ev": {"mean": 1.81, "standard_deviation": 0.51, "sites": 3}, "notes_on_hse06": ["At 2 of the 6 sites it lies above the conduction edge, so charge −2 is at best metastable.", "At 2 of the 6 sites there is no value, as a carrier is spread over the cell at charge −1.", "At 1 of the 6 sites neither charge is the lowest anywhere in the gap.", "At 1 of the 6 sites there is no value, as our model of point charges can't reliably place the carriers of charge −1 and −2.", "At 1 of the 6 sites the spin changes on the atoms beside the C, and hardly on the C itself."]}, {"charges": "−2/−3", "above_valence_edge_in_hse06_ev": null, "below_conduction_edge_in_hse06_ev": null, "above_valence_edge_by_site_in_hse06_ev": [null, null, null, null, null, null], "notes_on_hse06": ["At all 6 sites there is no value, as a carrier is spread over the cell at charge −3."]}, {"charges": "−3/−4", "above_valence_edge_in_hse06_ev": null, "below_conduction_edge_in_hse06_ev": null, "above_valence_edge_by_site_in_hse06_ev": [null, null, null, null, null, null], "notes_on_hse06": ["At 5 of the 6 sites there is no value, as a carrier is spread over the cell at charge −3.", "At 1 of the 6 sites there is no value, as a carrier is spread over the cell at charge −3 and −4."]}, {"charges": "+4/+2", "above_valence_edge_in_hse06_ev": null, "below_conduction_edge_in_hse06_ev": null, "above_valence_edge_by_site_in_hse06_ev": [2.35, 2.46, 2.16, 2.34, null, 1.82], "above_valence_edge_where_all_carriers_are_on_or_beside_the_defect_in_hse06_ev": {"mean": 2.24, "standard_deviation": 0.28, "sites": 4}, "above_valence_edge_in_r2scan_ev": {"mean": 1.25, "standard_deviation": 0.23, "sites": 6}, "notes_on_hse06": ["At 1 of the 6 sites a carrier lies mainly on the film's atoms beyond the defect's first neighbours at charge +2, in a trap that the film has anyway or that the defect made.", "At 1 of the 6 sites there is no value, as our model of point charges can't reliably place the carriers of charge +2."]}, {"charges": "+2/0", "above_valence_edge_in_hse06_ev": null, "below_conduction_edge_in_hse06_ev": null, "above_valence_edge_by_site_in_hse06_ev": [2.89, null, 2.39, 2.85, null, 2.63], "above_valence_edge_where_all_carriers_are_on_or_beside_the_defect_in_hse06_ev": {"mean": 2.89, "sites": 1}, "above_valence_edge_in_r2scan_ev": {"mean": 1.78, "standard_deviation": 0.21, "sites": 5}, "notes_on_hse06": ["At 2 of the 6 sites it lies above the conduction edge, so charge 0 is at best metastable.", "At 2 of the 6 sites a carrier lies mainly on the film's atoms beyond the defect's first neighbours at charge 0, in a trap that the film has anyway or that the defect made.", "At 1 of the 6 sites there is no value, as a carrier is spread over the cell at charge 0.", "At 1 of the 6 sites a carrier lies mainly on the film's atoms beyond the defect's first neighbours at charge +2 and 0, in a trap that the film has anyway or that the defect made.", "At 1 of the 6 sites there is no value, as our model of point charges can't reliably place the carriers of charge +2 and 0."]}, {"charges": "0/−2", "above_valence_edge_in_hse06_ev": null, "below_conduction_edge_in_hse06_ev": null, "above_valence_edge_by_site_in_hse06_ev": [2.81, null, 3.62, 2.85, null, 3.35], "above_valence_edge_where_all_carriers_are_on_or_beside_the_defect_in_hse06_ev": {"mean": 2.81, "sites": 1}, "above_valence_edge_in_r2scan_ev": null, "notes_on_hse06": ["At 4 of the 6 sites it lies above the conduction edge, so charge −2 is at best metastable.", "At 3 of the 6 sites a carrier lies mainly on the film's atoms beyond the defect's first neighbours at charge 0, in a trap that the film has anyway or that the defect made.", "At 1 of the 6 sites there is no value, as a carrier is spread over the cell at charge 0.", "At 1 of the 6 sites there is no value, as our model of point charges can't reliably place the carriers of charge 0 and −2."]}, {"charges": "−2/−4", "above_valence_edge_in_hse06_ev": null, "below_conduction_edge_in_hse06_ev": null, "above_valence_edge_by_site_in_hse06_ev": [3.66, 4.11, 4.13, null, null, 3.73], "above_valence_edge_where_all_carriers_are_on_or_beside_the_defect_in_hse06_ev": {"mean": 3.97, "standard_deviation": 0.27, "sites": 3}, "above_valence_edge_in_r2scan_ev": null, "notes_on_hse06": ["At 4 of the 6 sites it lies above the conduction edge, so charge −4 is at best metastable.", "At 1 of the 6 sites there is no value, as a carrier is spread over the cell at charge −4.", "At 1 of the 6 sites there is no value, as our model of point charges can't reliably place the carriers of charge −2 and −4.", "At 1 of the 6 sites a carrier lies mainly on the film's atoms beyond the defect's first neighbours at charge −4, in a trap that the film has anyway or that the defect made."]}], "vertical_levels": [{"from_charge": "+3", "to_charge": "+4", "above_valence_edge_in_hse06_ev": {"mean": -0.48, "sites": 1}, "below_conduction_edge_in_hse06_ev": {"mean": 3.15, "sites": 1}, "above_valence_edge_by_site_in_hse06_ev": [null, null, null, null, null, -0.48], "notes_on_hse06": ["At 5 of the 6 sites there is no value, as a carrier lay away from the defect, the orbital nearest the gap wasn't the defect's, the changed state wasn't found on it, or a calculation failed. Any mean leaves such sites out.", "At 1 of the 6 sites it lies within the valence band."]}, {"from_charge": "+3", "to_charge": "+2", "above_valence_edge_in_hse06_ev": {"mean": 2.65, "sites": 1}, "below_conduction_edge_in_hse06_ev": {"mean": 0.01, "sites": 1}, "above_valence_edge_by_site_in_hse06_ev": [null, null, null, null, null, 2.65], "notes_on_hse06": ["At 5 of the 6 sites there is no value, as a carrier lay away from the defect, the orbital nearest the gap wasn't the defect's, the changed state wasn't found on it, a calculation failed, or a relaxed state is in doubt. Any mean leaves such sites out."]}, {"from_charge": "+2", "to_charge": "+3", "above_valence_edge_in_hse06_ev": {"mean": -0.43, "standard_deviation": 0.23, "sites": 3}, "below_conduction_edge_in_hse06_ev": {"mean": 2.99, "standard_deviation": 0.15, "sites": 3}, "above_valence_edge_by_site_in_hse06_ev": [null, -0.46, null, -0.65, null, -0.19], "notes_on_hse06": ["At 3 of the 6 sites there is no value, as a carrier lay away from the defect, the orbital nearest the gap wasn't the defect's, the changed state wasn't found on it, a calculation failed, or a relaxed state is in doubt. Any mean leaves such sites out.", "At 3 of the 6 sites it lies within the valence band."]}, {"from_charge": "0", "to_charge": "+1", "above_valence_edge_in_hse06_ev": {"mean": 0.64, "sites": 1}, "below_conduction_edge_in_hse06_ev": {"mean": 1.76, "sites": 1}, "above_valence_edge_by_site_in_hse06_ev": [0.64, null, null, null, null, null], "notes_on_hse06": ["At 5 of the 6 sites there is no value, as a carrier lay away from the defect, the orbital nearest the gap wasn't the defect's, the changed state wasn't found on it, a calculation failed, or a relaxed state is in doubt. Any mean leaves such sites out."]}, {"from_charge": "−1", "to_charge": "0", "above_valence_edge_in_hse06_ev": {"mean": 0.83, "standard_deviation": 0.29, "sites": 2}, "below_conduction_edge_in_hse06_ev": {"mean": 1.62, "standard_deviation": 0.36, "sites": 2}, "above_valence_edge_by_site_in_hse06_ev": [1.03, null, null, 0.62, null, null], "notes_on_hse06": ["At 4 of the 6 sites there is no value, as a carrier lay away from the defect, the orbital nearest the gap wasn't the defect's, the changed state wasn't found on it, a calculation failed, or a relaxed state is in doubt. Any mean leaves such sites out."]}, {"from_charge": "−1", "to_charge": "−2", "above_valence_edge_in_hse06_ev": {"mean": 3.24, "sites": 1}, "below_conduction_edge_in_hse06_ev": {"mean": -0.75, "sites": 1}, "above_valence_edge_by_site_in_hse06_ev": [null, null, null, 3.24, null, null], "notes_on_hse06": ["At 5 of the 6 sites there is no value, as a carrier lay away from the defect, the orbital nearest the gap wasn't the defect's, the changed state wasn't found on it, a calculation failed, or a relaxed state is in doubt. Any mean leaves such sites out.", "At 1 of the 6 sites it lies within the conduction band."]}, {"from_charge": "−2", "to_charge": "−1", "above_valence_edge_in_hse06_ev": {"mean": 1.64, "standard_deviation": 0.43, "sites": 5}, "below_conduction_edge_in_hse06_ev": {"mean": 0.88, "standard_deviation": 0.39, "sites": 5}, "above_valence_edge_by_site_in_hse06_ev": [1.62, 1.79, 1.6, 0.99, null, 2.19], "notes_on_hse06": ["At 1 of the 6 sites there is no value, as a carrier lay away from the defect, the orbital nearest the gap wasn't the defect's, the changed state wasn't found on it, a calculation failed, or a relaxed state is in doubt. Any mean leaves such sites out."]}, {"from_charge": "−4", "to_charge": "−3", "above_valence_edge_in_hse06_ev": {"mean": 1.29, "standard_deviation": 0.58, "sites": 2}, "below_conduction_edge_in_hse06_ev": {"mean": 1.17, "standard_deviation": 0.51, "sites": 2}, "above_valence_edge_by_site_in_hse06_ev": [0.88, null, 1.7, null, null, null], "notes_on_hse06": ["At 4 of the 6 sites there is no value, as a carrier lay away from the defect, the orbital nearest the gap wasn't the defect's, the changed state wasn't found on it, a calculation failed, or a relaxed state is in doubt. Any mean leaves such sites out."]}], "u_by_charge_in_hse06_ev": {"+3": {"mean": -1.4, "sites": 1}, "−1": {"mean": 0.36, "sites": 1}}, "states_in_hse06": [{"charge": "+4", "sites_where_it_is_the_lowest_of_the_charges_tried_somewhere_in_the_gap": 5, "sites_where_the_lowest_charge_is_unknown_as_one_has_no_energy": 1, "sites_by_unpaired_electrons": {"0": 6}, "bonds_of_the_added_C": {"O": {"mean_number": 3.0, "mean_length_angstrom": 1.28}}, "formation_energy_in_r2scan_ev": {"mean": -3.71, "standard_deviation": 0.89, "sites": 6}}, {"charge": "+3", "sites_by_where_its_carriers_lie": {"some spread over the cell": 3, "some trapped elsewhere in the film": 2, "on or beside the defect": 1}, "sites_where_it_is_the_lowest_of_the_charges_tried_somewhere_in_the_gap": 0, "sites_where_the_lowest_charge_is_unknown_as_one_has_no_energy": 1, "sites_by_unpaired_electrons": {"1": 3}, "sites_by_element_with_most_spin": {"Sn": 2, "C": 1}, "the_guests_spin_and_bonds_are_of": "the 1 of these sites with no carrier elsewhere", "spin_on_the_added_C_where_the_state_has_unpaired_electrons": {"mean": 0.38, "sites": 1}, "bonds_of_the_added_C": {"O": {"mean_number": 2.0, "mean_length_angstrom": 1.23}, "Zn": {"mean_number": 1.0, "mean_length_angstrom": 2.19}}, "formation_energy_in_r2scan_ev": {"mean": -1.67, "standard_deviation": 0.31, "sites": 2}}, {"charge": "+2", "sites_by_where_its_carriers_lie": {"on or beside the defect": 4, "some trapped elsewhere in the film": 2}, "sites_where_it_is_the_lowest_of_the_charges_tried_somewhere_in_the_gap": 5, "sites_where_the_lowest_charge_is_unknown_as_one_has_no_energy": 1, "sites_by_unpaired_electrons": {"0": 6}, "the_guests_spin_and_bonds_are_of": "the 4 of these sites with no carrier elsewhere", "bonds_of_the_added_C": {"O": {"mean_number": 2.0, "mean_length_angstrom": 1.27}, "Sn": {"mean_number": 0.5, "mean_length_angstrom": 2.15}, "Zn": {"mean_number": 0.5, "mean_length_angstrom": 1.98}}, "formation_energy_in_r2scan_ev": {"mean": -1.22, "standard_deviation": 0.87, "sites": 6}}, {"charge": "+1", "sites_by_where_its_carriers_lie": {"some spread over the cell": 4, "some trapped elsewhere in the film": 2}, "sites_where_it_is_the_lowest_of_the_charges_tried_somewhere_in_the_gap": 0, "sites_where_the_lowest_charge_is_unknown_as_one_has_no_energy": 1, "sites_by_unpaired_electrons": {"1": 2}, "sites_by_element_with_most_spin": {"Sn": 2}, "spin_on_the_added_C_where_the_state_has_unpaired_electrons": {"mean": 0.0, "standard_deviation": 0.0, "sites": 2}, "bonds_of_the_added_C": {"O": {"mean_number": 2.5, "mean_length_angstrom": 1.28}, "Zn": {"mean_number": 0.5, "mean_length_angstrom": 1.96}}, "formation_energy_in_r2scan_ev": {"mean": 0.76, "standard_deviation": 0.76, "sites": 2}}, {"charge": "0", "sites_by_where_its_carriers_lie": {"some trapped elsewhere in the film": 4, "on or beside the defect": 1, "some spread over the cell": 1}, "sites_where_it_is_the_lowest_of_the_charges_tried_somewhere_in_the_gap": 2, "sites_where_the_lowest_charge_is_unknown_as_one_has_no_energy": 1, "sites_by_unpaired_electrons": {"0": 5}, "the_guests_spin_and_bonds_are_of": "the 1 of these sites with no carrier elsewhere", "bonds_of_the_added_C": {"Sn": {"mean_number": 2.0, "mean_length_angstrom": 2.15}, "O": {"mean_number": 1.0, "mean_length_angstrom": 1.21}}, "formation_energy_in_r2scan_ev": {"mean": 2.37, "standard_deviation": 0.94, "sites": 5}}, {"charge": "−1", "sites_by_where_its_carriers_lie": {"on or beside the defect": 3, "some spread over the cell": 2, "some trapped elsewhere in the film": 1}, "sites_where_it_is_the_lowest_of_the_charges_tried_somewhere_in_the_gap": 0, "sites_where_the_lowest_charge_is_unknown_as_one_has_no_energy": 1, "sites_by_unpaired_electrons": {"1": 4}, "sites_by_element_with_most_spin": {"C": 2, "Sn": 2}, "the_guests_spin_and_bonds_are_of": "the 3 of these sites with no carrier elsewhere", "spin_on_the_added_C_where_the_state_has_unpaired_electrons": {"mean": 0.35, "standard_deviation": 0.29, "sites": 3}, "bonds_of_the_added_C": {"O": {"mean_number": 1.3, "mean_length_angstrom": 1.3}, "Sn": {"mean_number": 1.3, "mean_length_angstrom": 2.16}, "Zn": {"mean_number": 1.0, "mean_length_angstrom": 2.11}}, "formation_energy_in_r2scan_ev": {"mean": 4.96, "standard_deviation": 0.45, "sites": 3}}, {"charge": "−2", "sites_by_where_its_carriers_lie": {"on or beside the defect": 5, "some trapped elsewhere in the film": 1}, "sites_where_it_is_the_lowest_of_the_charges_tried_somewhere_in_the_gap": 0, "sites_where_the_lowest_charge_is_unknown_as_one_has_no_energy": 1, "sites_by_unpaired_electrons": {"0": 6}, "the_guests_spin_and_bonds_are_of": "the 5 of these sites with no carrier elsewhere", "bonds_of_the_added_C": {"Sn": {"mean_number": 1.8, "mean_length_angstrom": 2.16}, "O": {"mean_number": 1.2, "mean_length_angstrom": 1.36}, "Zn": {"mean_number": 0.8, "mean_length_angstrom": 1.97}}, "formation_energy_in_r2scan_ev": null}, {"charge": "−3", "sites_by_where_its_carriers_lie": {"some spread over the cell": 6}, "sites_where_it_is_the_lowest_of_the_charges_tried_somewhere_in_the_gap": 0, "sites_where_the_lowest_charge_is_unknown_as_one_has_no_energy": 1}, {"charge": "−4", "sites_by_where_its_carriers_lie": {"on or beside the defect": 3, "some trapped elsewhere in the film": 2, "some spread over the cell": 1}, "sites_where_it_is_the_lowest_of_the_charges_tried_somewhere_in_the_gap": 0, "sites_where_the_lowest_charge_is_unknown_as_one_has_no_energy": 1, "sites_by_unpaired_electrons": {"0": 5}, "the_guests_spin_and_bonds_are_of": "the 3 of these sites with no carrier elsewhere", "bonds_of_the_added_C": {"Sn": {"mean_number": 2.3, "mean_length_angstrom": 2.11}, "Zn": {"mean_number": 1.3, "mean_length_angstrom": 1.99}, "O": {"mean_number": 0.3, "mean_length_angstrom": 1.43}}, "formation_energy_in_r2scan_ev": null}], "film": {"cells": 6, "atoms_in_a_cell": {"O": 63, "Sn": 21, "Zn": 21}, "atoms_of_all_its_cells_by_number_of_bonds_in_r2scan": {"O": {"2": 3, "3": 251, "4": 124}, "Sn": {"4": 1, "5": 35, "6": 90}, "Zn": {"3": 5, "4": 87, "5": 31, "6": 3}}, "density_in_r2scan_rvv10_g_per_cm3": 6.31, "static_dielectric_constant_in_r2scan": 15.21, "electronic_dielectric_constant_in_r2scan": 4.31, "gap_in_hse06_ev": 2.5, "gap_in_r2scan_ev": 1.29, "cells_found_to_trap_one_hole_stably_with_nothing_added_in_hse06": "6 of 6", "level_of_that_hole_above_valence_edge_in_hse06_ev": {"mean": 0.72, "standard_deviation": 0.16, "sites": 6}, "cells_found_to_trap_one_electron_stably_with_nothing_added_in_hse06": "0 of 6"}, "run_times": ["a batch of r²SCAN relaxations in our DFT code, 402 runs (105 to 106 atoms): 14 to 2,204 s each on 16 vCPUs (AMD EPYC, Intel Xeon).", "a batch of r²SCAN single points in our DFT code, 6 runs (105 atoms): 11 to 14 s each on 16 vCPUs (AMD EPYC).", "a batch of HSE06 relaxations in our DFT code, 77 runs (105 to 106 atoms): 92 to 1,223 s each on 16 vCPUs (AMD EPYC).", "a batch of HSE06 single points in our DFT code, 11 runs (105 to 106 atoms): 33 to 898 s each on 16 vCPUs (AMD EPYC).", "a further HSE06 single point in our DFT code (106 atoms): 374 s on 16 vCPUs (Intel Xeon)."]}